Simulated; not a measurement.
{"formula": "HgB2C8N8", "space_group": "P-3m1", "property": "effective masses", "method": {"name": "r²SCAN+rVV10 without spin–orbit coupling or phonons, as the bare bands' conductivity masses, averaged over each edge's carriers at 300 K", "program": "The DFT code and BoltzTraP2 26.3.1", "known_error": "We have no test on bands as narrow as its holes', whose masses depend strongly on the functional, and whose real carriers often hop as small polarons, while in our tests the electrons' masses of 12 semiconductors were 8% off HSE06's."}, "notes": ["A carrier's mass is the harmonic mean over directions.", "The distance to the next band is the least at one k-point, among the states within 0.1 eV of the edge.", "Spin–orbit coupling on its heavy atoms can change the masses markedly.", "Values are capped at 50 mₑ. A heavier mass is only rough, and the interpolation's noise can make it far too light.", "The remaining notes are on the crystal's structure and ground state.", "The gap in r²SCAN+rVV10 is typically 20 to 30% too narrow, by our tests.", "With spin–orbit coupling a gap in r²SCAN+rVV10 is usually too narrow, so it needn't be nearer the real one than the gap without."], "values": {"electron_mass_mₑ": 1.4, "electron_masses_by_direction_mₑ": {"in the ab plane": 1.2, "along c": 2.1}, "electron_density_of_states_mass_mₑ": 1.4, "effective_density_of_conduction_states_at_300_K_per_cm3": 4.1e+19, "conduction_bottom_at": "Γ", "distance_to_the_next_conduction_band_eV": 0.82, "hole_mass_mₑ": 9.6, "hole_masses_by_direction_mₑ": {"in the ab plane": 6.8, "along c": "over 50"}, "hole_density_of_states_mass_mₑ": 18, "effective_density_of_valence_states_at_300_K_per_cm3": 2e+21, "valence_top_at": "M", "distance_to_the_next_valence_band_eV": 0.0}, "structure": {"cell": {"a": 7.804, "c": 5.875}, "sites": [["Hg", "1a", 0, 0, 0], ["B", "2d", "1/3", "2/3", 0.385], ["C", "2d", "1/3", "2/3", 0.6541], ["C", "6i", 0.223, 0.777, 0.2947], ["N", "2d", "1/3", "2/3", 0.8503], ["N", "6i", 0.1421, 0.8579, 0.2343]], "relaxed_in": "r²SCAN+rVV10", "starting_structure": "a calculated one from the Open Quantum Materials Database"}, "ground_state": {"method": "r²SCAN+rVV10", "program": "dft", "energy_above_hull_meV_per_atom": 680, "magnetic_order": "none"}, "notes_on_the_results": {"notes": ["Holes, whose edge lies at M: 6.76 mₑ in the ab plane and 66 along c, with a harmonic mean of 9.65. Their density-of-states mass, with all bands and valleys, is 18.3 mₑ. At the edge's own wavevector, the next band lies 0.24 eV lower. Among the states within 0.1 eV of the edge, that vertical distance falls to zero."]}, "run_times": {"this_property": ["r²SCAN+rVV10 single point with band energies, 5 runs (19 atoms, 36 k-points): from 8 s (bands at 27 k-points) to 18 s (bands at 320 k-points) on 16 vCPUs (Intel Xeon), summing to 62 s.", "r²SCAN+rVV10 single point with band energies (19 atoms, 36 k-points, bands at 1 k-point): 11 s on 4 vCPUs (Intel Xeon).", "BoltzTraP2, band interpolation and Boltzmann transport (19 atoms, 3 bands, 216 irreducible k-points): 3 s on 4 vCPUs (Intel Xeon).", "Together these used 17 vCPU-minutes."]}}